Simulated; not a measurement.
{"formula": "YIn2PuSe4", "space_group": "P2/m", "property": "refractive index and optical absorption", "method": {"name": "r²SCAN+rVV10 by independent particles, moved to HSE06's gap, without excitons, local fields, phonons or spin–orbit coupling", "program": "dft", "known_error": "We have no test on magnets, and in our tests on 54 other crystals with direct gaps over 1.2 eV, it missed the refractive index measured below the gap by 3% on average."}, "notes": ["In a magnet one shift for all transitions is crude, and those within an ion's own shell, which colour many such crystals, are missing. With Pu, spin–orbit coupling could lower the edge by anything from almost nothing to about 1.2 eV, and no value from this spectrum is corrected for that. If p, d or f levels of Pu form a band edge, spin–orbit coupling mixes them, which can brighten a weak or forbidden transition, though not one that parity forbids, and can shrink the spread between polarisations. r²SCAN+rVV10 misplaces the f levels of Pu, so the transitions from or to them are unreliable.", "Spin–orbit coupling, which is left out, splits a partly filled f shell, and may change the gap and this spectrum markedly.", "The onsets share the error of HSE06's gap. We have no test on such magnets, and in our tests on four magnetic dioxides of actinides HSE06 missed the measured gap by 0.3 eV on average.", "The remaining notes are on the crystal's structure and ground state.", "A partly filled 5f shell has several states in r²SCAN, and a calculation can end in one that is up to 0.1 eV per atom above the lowest, with another gap and another ranking of the magnetic orders.", "r²SCAN puts the filled 5f levels of plutonium too high and the empty ones too low, so the real gap may be much wider than r²SCAN's.", "r²SCAN+rVV10 can choose the wrong magnetic order, or give one to a crystal that really has none."], "caution": "The crystal's structure or ground state is in some doubt; see the notes after the results.", "values": {"refractive_index_at_long_wavelengths": 2.91, "electronic_permittivity": 8.47, "refractive_index_at_589_nm": 3.21, "refractive_index_at_589_nm_by_polarisation": {"along b": 2.94, "at 34° from a": 3.28, "at 17° from c": 3.37}, "birefringence_at_long_wavelengths": 0.045, "birefringence_at_589_nm": 0.428, "abbe_number": null, "onset_of_direct_absorption_at_1_per_μm_eV": 1.72, "onset_above_band_gap_eV": 0.29, "onset_of_direct_absorption_at_10_per_μm_eV": 1.8, "direct_absorption_at_589_nm_per_μm": 6.6, "efficiency_of_an_ideal_solar_cell_0.5_μm_thick_by_direct_absorption_percent": 24.9}, "structure": {"cell": {"a": 7.247, "b": 4.149, "c": 7.989, "beta": 107.31}, "sites": [["Y", "1a", 0, 0, 0], ["In", "1f", 0, 0.5, 0.5], ["In", "1g", 0.5, 0, 0.5], ["Pu", "1e", 0.5, 0.5, 0], ["Se", "2m", 0.2569, 0, 0.7874], ["Se", "2n", 0.2313, 0.5, 0.2105]], "relaxed_in": "r²SCAN+rVV10", "starting_structure": "a calculated one from the Alexandria database"}, "ground_state": {"method": "r²SCAN+rVV10", "program": "dft", "energy_above_hull_meV_per_atom": 61, "magnetic_order": "antiferromagnetic"}, "notes_on_the_results": {"notes": ["Every transition is moved up by 0.67 eV, which makes the least direct gap 1.54 eV, as in HSE06. The band gap in HSE06 is 1.43 eV, and without phonons nothing is absorbed between the two.", "The transition across r²SCAN+rVV10's least direct gap is forbidden or nearly so: its Kane energy 2|p|²/m is under 0.01 eV. The first transition at that point whose mean Kane energy is 1 eV or more lies 2.06 eV higher.", "Some polarisation reaches 1 per μm at 1.59 eV, and at 1.79 eV all of them do, a spread of 0.21 eV. The first polarisation lies at 35° from c and the last at 24° from c, 59° apart. In between, the strongest absorption falls back to 0.83 per μm, at 1.63 eV.", "Up to 9 eV, the mean ε₂, smoothed by 0.1 eV, has peaks of 2.7 at 2.4 eV and 18 at 5.1 eV.", "Light of 589 nm lies above the direct gap, so the index there is the real part of a complex one, which we haven't tested and which can change fast with the wavelength. The mean index doesn't rise from 656 nm to 486, where it is 3.16 and 3.07, so it has no Abbe number.", "Sunlight (AM1.5G) offers 31.6 mA/cm² above the band gap of 1.43 eV, of which a film 500 nm thick on a mirror, with no reflection at its front, absorbs 24.0 by direct transitions. With only the radiative loss of a perfect absorber with that gap, a film's efficiency would be 24.9%.", "The remaining notes are on the crystal's structure and ground state.", "The ground state's moments on plutonium are the spins alone, without the orbital moments that spin–orbit coupling brings. The real moments on plutonium, and their order, may be quite different, or they may vanish."]}, "run_times": {"this_property": ["HSE06 single point with band energies, 2 runs (16 atoms, 18 k-points, bands at 9 k-points, spin-polarised): 8.6 to 15 min each on 16 vCPUs.", "PBEsol+U single point, 2 runs (16 atoms, 6 k-points, spin-polarised): 27 to 29 s each on 4 vCPUs (Intel Xeon).", "PBEsol+U search for the lowest filling of the orbitals (16 atoms, 6 k-points, spin-polarised, light settings): 2.3 min on 4 vCPUs (Intel Xeon).", "r²SCAN+rVV10 single point with independent-particle optics, 2 runs (16 atoms, 84 k-points, spin-polarised): 2.5 min (1 k-point for the optics, 60 empty bands) and 20 min (116 empty bands, k·p interpolation between the k-points) on 16 vCPUs.", "Together these used 13 vCPU-hours."]}}